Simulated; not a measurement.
{"formula": "Zr2Co2Ir2ZnIn", "space_group": "P-4m2", "property": "optical response and colour of a metal", "method": {"name": "r²SCAN", "program": "dft", "known_error": "In our tests on 21 metals, its reflectance near 633 nm missed the measured one by 4 percentage points in the median, but by 19 to 28 in copper, TiN and AuAl₂, and in an earlier test by 38 in VN."}, "notes": ["The spectrum is that of independent particles, without local fields or spin–orbit coupling. The free electrons' damping isn't calculated, but taken as 0.1 eV. The transitions between bands are smeared by 0.1 eV, and their lifetimes, which would smooth peaks and dips, are left out.", "A reflectance is a flat surface's at normal incidence, and the colour is that of its mirror reflection in daylight. They and ε are means over polarisations. The film is free-standing and has that mean ε, and the sunlight is AM1.5G. The sphere is far smaller than the wavelength, and a value for a range is a mean over photon energy. The dip is the lowest clear local minimum from 390 to 750 nm, and its place is only rough.", "These are the figures of the magnetic order that is given, and can change much with that order. The plasma energy and colour can be far off if the moments are false.", "The lowest plasmon is taken as the first energy at which ε₁ rises through zero with an ε₂ under 2, or under 5 if that zero is sharp. The strongest peak of energy loss can lie far higher. Over 8 eV ε₁ often grazes zero, so the plasmon can be many eV wide, and another zero could have counted. Its energy hasn't been tested against measurement.", "The remaining notes are on the crystal's structure and ground state.", "r²SCAN puts the magnetic metals Cr, Fe and Co too low in energy beside many of their compounds, so one that has been made can seem unstable, most of all where that element is among its competing phases.", "r²SCAN can give a metal moments that are too large, or that the real one lacks, and can choose the wrong order."], "structure": {"cell": {"a": 4.477, "c": 6.299}, "sites": [["Zr", "1a", 0, 0, 0], ["Zr", "1c", 0.5, 0.5, 0.5], ["Co", "2g", 0, 0.5, 0.2403], ["Ir", "2g", 0, 0.5, 0.7573], ["Zn", "1b", 0.5, 0.5, 0], ["In", "1d", 0, 0, 0.5]], "relaxed_in": "r²SCAN", "starting_structure": "a calculated one from the Open Quantum Materials Database"}, "values": {"unscreened_plasma_energy_of_free_electrons_eV": 3.72, "least_unscreened_plasma_energy_over_polarisations_eV": 3.48, "polarisation_of_plasmon_and_onset": "none, as they are those of the mean ε", "lowest_plasmon_eV": 14.54, "interband_onset_eV": null, "reflectance_percent": {"450 nm": 46, "550 nm": 50, "633 nm": 47, "650 nm": 47}, "permittivity_at_633_nm": {"ε1": 11, "ε2": 17}, "dip_in_reflectance": {"wavelength_nm": 410, "reflectance_percent": 44}, "interband_ε2": {"0.5 eV": 34, "0.75 eV": 37, "1 eV": 22, "1.25 eV": 16, "1.5 eV": 16, "2 eV": 17, "3 eV": 15, "5 eV": 11}, "colour_CIELAB": {"L*": 75, "a*": -3, "b*": 3, "C*": 4}, "sunlight_absorbed_by_an_opaque_piece_percent": 50, "daylight_through_a_10_nm_film_percent": 22, "width_of_hyperbolic_range_eV": 0.0, "absorption_of_a_small_sphere_in_water_um2_per_um3": {"400 to 700 nm": 11, "700 to 1350 nm": 5.9}, "mean_interband_ε2_from_800_to_2500_nm": 25}, "ground_state": {"method": "r²SCAN", "program": "dft", "energy_above_hull_meV_per_atom": 65, "magnetic_order": "antiferromagnetic"}, "notes_on_the_results": {"notes": ["The free electrons' plasma energy is 3.72 eV (3.8 across c and 3.5 along c). The mean ε₁ first rises through zero at 1.11 eV, but with an ε₂ of 19 that is too damped to count as a plasmon. The lowest zero that is sharp, or has little loss, is the plasmon at 14.54 eV.", "Up to 8 eV, the mean ε₂ of the transitions between bands has local peaks of 21 at 2.3 eV and 21 at 3.6 eV. It is already over 1 at 0.3 eV, the lowest energy that is looked at, so no onset is given. A clear window, in which it stays under 1 just above the plasmon, is looked for only where the plasmon lies under 5 eV.", "The absorption of a small sphere of it in water has no strong, clear peak between 0.5 and 5 eV, but rises to 46 μm² per μm³ by 5 eV. The sphere's plasmon needs ε₁ near −3.5 and a small ε₂.", "From 0.59 eV to 0.69 eV, ε₁ is negative for one polarisation and positive for another, and that is the widest of several such stretches. But to count as hyperbolic it has to be larger in size than ε₂ in both, and no such range is 0.05 eV wide. Within that stretch it comes nearest at 0.62 eV, where ε is −7.9 + 43i across c and 0.53 + 46i along c."]}, "run_times": {"this_property": ["r²SCAN single point with independent-particle optics (8 atoms, 800 k-points, 400-point k-mesh for the optics, 128 bands, k·p interpolation between the k-points, spin-polarised): 76 s on 16 vCPUs (AMD EPYC)."]}}